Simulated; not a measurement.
{"material": "amorphous Si₆₃Ca₃₇ oxynitride with 40% N", "nominal_atomic_percent": {"Ca": 15.69, "N": 23.04, "O": 34.56, "Si": 26.71}, "how_its_cells_were_made": "The learned potential PET-MAD-S 1.6 cooled 6 melts of about 102 atoms (starting temperature 3800 to 4200 K) at 84 to 93 K/ps, with its pressure corrected to DFT's, to 45% of their starting temperature, and then to 300 K in a few ps. VASP, in r²SCAN+rVV10 without spin, then relaxed each glass's atoms and volume at 0 K. Springs kept the hot anions from pairing. So fast a quench leaves more disorder than a real glass has, and the composition may really crystallise or unmix.", "cell": "Number 4 of 6. One cell's values scatter about the glass's.", "atoms_in_the_cell": {"Ca": 16, "N": 24, "O": 36, "Si": 28}, "structure": {"method": "A learned potential's quench, last relaxed in r²SCAN+rVV10 by our DFT code.", "cubic_cell_side_angstrom": 11.012, "positions_angstrom": {"Ca": [[7.92, 7.13, 5.19], [1.28, 1.15, 6.93], [3.03, 4.39, 2.94], [4.6, 0.24, 1.03], [8.29, 4.57, 8.75], [8.3, 8.98, 2.16], [10.53, 7.69, 9.8], [4.61, 7.26, 5.02], [5.25, 9.74, 8.02], [10.23, 3.71, 0.92], [0.25, 9.07, 4.37], [5.91, 1.73, 4.22], [0.92, 1.26, 3.27], [10.69, 3.75, 5.33], [6.91, 4.55, 1.44], [2.32, 5.51, 10.96]], "N": [[1.17, 0.79, 9.35], [4.6, 3.69, 4.65], [0.95, 9.44, 10.82], [3.09, 1.76, 10.54], [6.99, 6.51, 9.17], [3.6, 10.02, 10.12], [3.64, 6.64, 2.7], [10.82, 9.63, 8.25], [5.74, 2.42, 0.31], [10.6, 5.68, 8.67], [2.46, 5.23, 8.38], [3.4, 0.27, 7.82], [5.15, 5.16, 7.18], [0.87, 5.92, 2.12], [1.57, 8.71, 2.4], [0.39, 1.63, 0.9], [9.67, 10.85, 10.5], [5.91, 6.73, 0.82], [0.91, 3.68, 10.15], [10.4, 10.34, 2.19], [2.73, 7.52, 6.7], [7.56, 8.87, 10.82], [5.88, 0.89, 6.87], [3.5, 2.91, 7.04]], "O": [[6.99, 2.66, 8.69], [8.92, 5.27, 6.54], [1.9, 2.88, 4.6], [8.54, 1.47, 6.93], [4.87, 9.0, 1.89], [9.25, 10.09, 5.94], [3.3, 7.64, 0.34], [10.26, 7.88, 1.07], [8.75, 1.32, 1.64], [4.3, 9.61, 4.39], [9.12, 5.58, 1.55], [7.32, 3.05, 3.03], [6.13, 10.96, 2.84], [1.68, 7.25, 4.38], [7.15, 0.53, 10.16], [6.07, 7.76, 6.84], [6.64, 8.49, 3.82], [10.02, 2.91, 3.27], [6.37, 5.69, 4.81], [8.23, 3.27, 10.74], [10.65, 1.3, 5.41], [3.59, 3.99, 0.92], [1.93, 7.66, 9.37], [0.54, 3.39, 7.38], [9.67, 7.38, 3.5], [9.4, 7.76, 7.07], [2.57, 5.09, 5.45], [1.74, 10.63, 4.88], [3.2, 0.55, 2.84], [8.11, 9.83, 8.36], [3.87, 1.01, 5.27], [4.47, 3.9, 9.48], [4.41, 7.19, 8.78], [0.26, 6.12, 6.06], [8.32, 1.03, 4.3], [6.86, 3.3, 6.13]], "Si": [[10.09, 0.56, 1.04], [1.32, 2.07, 10.56], [7.06, 2.19, 10.33], [9.2, 0.73, 5.64], [4.25, 3.0, 10.84], [10.25, 6.57, 2.17], [1.98, 7.14, 2.76], [0.36, 9.17, 1.41], [8.62, 2.14, 3.06], [0.82, 4.4, 8.61], [3.89, 4.27, 8.03], [4.51, 7.43, 1.48], [3.13, 3.51, 5.46], [6.77, 7.41, 10.58], [5.55, 9.54, 3.28], [0.13, 10.49, 9.65], [5.77, 6.62, 7.97], [5.76, 4.47, 5.64], [2.87, 6.92, 8.22], [10.07, 6.2, 7.16], [9.42, 9.39, 7.45], [1.83, 6.49, 5.79], [3.21, 10.88, 4.29], [7.01, 2.03, 7.18], [2.92, 0.41, 9.41], [4.25, 1.3, 6.86], [2.54, 8.8, 10.47], [8.13, 10.25, 9.99]]}}, "density": {"method": "The volume that VASP's r²SCAN+rVV10 gave after the learned potential's quench.", "known_error": "It was 4% from the measured density (root mean square) in 45 oxide glasses and dense films.", "g_per_cm3": 2.91}, "thermal_conductivity": {"method": "Calculated by the harmonic theory of Allen and Feldman, in r²SCAN+rVV10 without spin, by our plane-wave PAW DFT code. That relaxed the cell's atoms again at its volume, to 0.003 eV/Å, and found its force constants by perturbation theory, at 500 eV and Γ. They were interpolated to 4×4×4 wavevectors, with the long-ranged forces of the Born charges. A mode's diffusivity sums its couplings to the others by the heat flux, and we gave that sum's delta function a Gaussian's standard deviation of 1.4 meV, which is four spacings of the lower half of the modes. The modes have Bose–Einstein statistics, and the structure is frozen at every temperature. Anharmonicity, the long free paths of sound waves, any electrons' heat and a film's interfaces are left out.", "known_error": "It usually reads low, and it failed its check on films. For about 55 bulk oxide glasses at room temperature, it gave a median 0.8 of the measured value, and 0.65 to 1.1 for eight in ten. About a quarter of those were measured as diffusivities, which we multiplied by our own heat capacities. For 19 oxide and nitride films the median was 0.8 too, but that range was 0.5 to 1.6, and it predicted the changes between one laboratory's films no better than assuming none. In–Zn and In–Ga–Zn oxides read 0.45 to 0.75, and no oxide of Hf or Zr could be checked. Other temperatures are nearly unchecked, and the cold values can be much lower still, as Si₃N₄'s was at 100 K.", "at_300_k_w_per_m_k": 0.922, "along_x_y_and_z_at_300_k_w_per_m_k": [0.839, 1.01, 0.915], "by_temperature_w_per_m_k": {"100 K": 0.442, "150 K": 0.631, "200 K": 0.762, "250 K": 0.854, "300 K": 0.922, "400 K": 1.01, "500 K": 1.07, "600 K": 1.1}}, "dielectric_response": {"method": "Perturbation theory in r²SCAN+rVV10 by our DFT code, on a shifted 2×2×2 mesh, with the ions' part from the harmonic modes at Γ. One soft mode can dominate that part in a cell.", "known_error": "These weren't themselves checked against measurements. In 356 oxide cells both constants were a median 2% above those of a method in VASP, whose static constant erred by about 25% against measured oxides. That one was 1.6 to 1.8 times too high for five of nine films with much La or Zr, and only 0.4 to 0.6 of the four highest measured constants, those of Nb₂O₅, SrTa₂O₆, LaLuO₃ and a bismuth borate.", "electronic_dielectric_constant": 3.22, "static_dielectric_constant": 9.99, "mean_born_charges_e": {"Ca": 2.4, "N": -2.25, "O": -1.94, "Si": 3.06}}, "run_times": ["r²SCAN+rVV10 relaxation, perturbation theory with a field and Allen–Feldman sums in our DFT code (104 atoms): 593 s on 16 vCPUs (AMD EPYC)."]}